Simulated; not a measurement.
{"formula": "ZrP2S6", "space_group": "Fdd2", "property": "electric field gradients and quadrupole couplings", "method": {"name": "r²SCAN+rVV10", "program": "dft", "known_error": "In our tests on 74 crystals, 83 quadrupole couplings of various elements lay typically 10% from the measured ones, and within 25% four times in five, though small ones can be far off."}, "notes": ["The gradients are for atoms at rest. Vzz is the tensor's principal value of largest size. A coupling is the size of eQVzz/h, for the isotope's tabulated quadrupole moment Q (Stone, IAEA, INDC(NDS)-0833, 2021). A site's number counts its element's sites in the structure's order.", "The remaining notes are on the crystal's structure and ground state.", "The gap in r²SCAN+rVV10 is typically 20 to 30% too narrow, by our tests."], "caution": "Some of these results are doubtful; see the notes after them.", "values": {"sites": {"Zr": {"Vzz_1e21_V_per_m2": -2.94, "asymmetry": 0.9, "isotope": "91Zr", "quadrupole_coupling_size_MHz": 12.5, "highest_NQR_line_MHz": 3.36}, "P": {"Vzz_1e21_V_per_m2": 0.59, "asymmetry": 0.74}, "S1": {"Vzz_1e21_V_per_m2": 16.6, "asymmetry": 0.28, "Vzz_axis": "towards a neighbouring P", "isotope": "33S", "quadrupole_coupling_size_MHz": 27.9, "highest_NQR_line_MHz": 14.1}, "S2": {"Vzz_1e21_V_per_m2": 16.9, "asymmetry": 0.2, "Vzz_axis": "towards a neighbouring P", "isotope": "33S", "quadrupole_coupling_size_MHz": 28.4, "highest_NQR_line_MHz": 14.3}, "S3": {"Vzz_1e21_V_per_m2": 17.2, "asymmetry": 0.13, "Vzz_axis": "towards a neighbouring P", "isotope": "33S", "quadrupole_coupling_size_MHz": 28.9, "highest_NQR_line_MHz": 14.5}}}, "structure": {"cell": {"a": 7.651, "b": 11.427, "c": 21.806}, "sites": [["Zr", "8a", 0, 0, 0], ["P", "16b", 0.1116, 0.062, 0.1613], ["S", "16b", 0.0148, 0.2229, 0.9844], ["S", "16b", 0.006, 0.224, 0.1696], ["S", "16b", 0.0116, 0.2762, 0.3316]], "relaxed_in": "r²SCAN+rVV10", "starting_structure": "a guess, made by putting other elements into another crystal's structure, and relaxing or resizing it with learned potentials"}, "ground_state": {"method": "r²SCAN+rVV10", "program": "dft", "energy_above_hull_meV_per_atom": 16, "magnetic_order": "none"}, "notes_on_the_results": {"notes": ["By Löwdin's projections, S1's p orbital along the axis of Vzz holds 1.18 electrons, and the two across it 1.66 each on average; S2's p orbital along the axis of Vzz holds 1.18 electrons, and the two across it 1.66 each on average; S3's p orbital along the axis of Vzz holds 1.18 electrons, and the two across it 1.68 each on average. These counts move charge from anions to cations, so they compare only between sites with like neighbours, and to about 0.03 electron. In our tests such counts followed large changes of a gradient, but not always those of about 10%.", "Where the asymmetry is near 1, Vzz's sign and axis say little.", "The remaining notes are on the crystal's structure and ground state.", "The crystal lies 16 meV per atom above another structure of this formula, one from the Materials Project in space group P4_2/m."]}, "run_times": {"this_property": ["r²SCAN+rVV10 single point with electric field gradients (18 atoms, 96 k-points): 15 s on 16 vCPUs (AMD EPYC).", "r²SCAN+rVV10 single point (18 atoms, 96 k-points): 19 s on 16 vCPUs (AMD EPYC).", "Together these used 9.1 vCPU-minutes."]}}